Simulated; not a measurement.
{"formula": "Sc3WMn8", "space_group": "P1", "property": "orbital make-up of the electronic states", "method": {"name": "r²SCAN, with Löwdin's projections of the states", "program": "our DFT code", "known_error": "In our tests on 61 crystals, our DFT code and VASP agreed within 0.05 eV on a centre and 1 point on a share nine times in ten, but another choice of orbitals often changes a share by 10 to 60% of itself, and typically moves a centre by 0.1 eV, or by 0.3 for an early metal's d and 0.7 for a metal's p."}, "notes": ["Our DFT code projects the states on free atoms' orbitals, made orthogonal by Löwdin's method, and our own script averages over energy, so counts and shares are approximate.", "A shell's centre is the mean energy of the middle 80% of its filled states, over all its element's atoms, and its marks are the means around their 10% and 90% points. Its count includes its share of the bonds, so a formally empty shell has one too.", "Energies are from the Fermi level, and states are counted down to −12 eV, or −17 for Sc 3d and W 5d. A shell may have gaps between its marks, so its centre is a mean and needn't be a level. Weight in a distant band can pull a mark far out, and the centre too.", "Densities of states are of both spins, and are converged to about 5%, except beside narrow peaks and in dips. Those at the Fermi level are averaged over about 0.1 eV, so beside a steep edge they take in its tail.", "The rest of the states lies in shells that aren't named, such as most elements' outer s, or in no orbital, as between the atoms. Most metals' empty p shells aren't projected on, so their neighbours' counts and shares take in part of that weight.", "The d shell of Sc is wide enough to take in part of the neighbours' states, so its weight in the filled states and at the Fermi level can be too high.", "These states are calculated without spin–orbit coupling, which would split W 5d.", "The remaining notes are on the crystal's structure and ground state.", "r²SCAN can give a metal moments that are too large, or that the real one lacks, and can choose the wrong order.", "r²SCAN's large moments on Mn made several metals' volumes over 5% too large in our tests."], "values": {"filled_shells": {"Sc 3d": {"electrons_per_atom": 2.0, "centre_eV": -1.58, "lower_mark_eV": -4.0, "upper_mark_eV": -0.2}, "W 5d": {"electrons_per_atom": 5.3, "centre_eV": -1.7, "lower_mark_eV": -3.9, "upper_mark_eV": -0.4}, "Mn 3d": {"electrons_per_atom": 5.7, "centre_eV": -2.9, "lower_mark_eV": -4.1, "upper_mark_eV": -0.9}}, "states_at_the_fermi_level_per_eV_per_atom": 0.77, "mean_states_per_eV_per_atom_in_ranges_from_the_fermi_level": {"−1.5 to 0 eV": 0.96, "−0.3 to 0 eV": 0.91, "0 to 0.3 eV": 0.77, "0 to 1.5 eV": 1.12}, "shares_at_the_fermi_level_percent": {"Mn 3d": 45, "Sc 3d": 24, "W 5d": 11, "the rest": 20}, "states_at_the_fermi_level_per_eV_per_atom_of_its_element": {"Sc 3d": 0.73, "W 5d": 0.98, "Mn 3d": 0.52}}, "structure": {"cell": {"a": 5.114, "b": 5.114, "c": 8.855, "alpha": 73.31, "beta": 89.39, "gamma": 60.24}, "sites": [["Sc", "1a", 0, 0, 0], ["Sc", "1a", 0.1252, 0.7496, 0.379], ["Sc", "1a", 0.4948, 0.019, 0.5163], ["W", "1a", 0.6103, 0.7975, 0.8797], ["Mn", "1a", 0.0511, 0.3872, 0.7102], ["Mn", "1a", 0.0542, 0.3717, 0.1852], ["Mn", "1a", 0.0649, 0.889, 0.6974], ["Mn", "1a", 0.3109, 0.3895, 0.943], ["Mn", "1a", 0.5599, 0.8842, 0.1888], ["Mn", "1a", 0.5607, 0.3995, 0.7022], ["Mn", "1a", 0.5677, 0.3907, 0.1781], ["Mn", "1a", 0.8072, 0.3874, 0.4443]], "relaxed_in": "r²SCAN", "starting_structure": "a calculated one from the Alexandria database"}, "ground_state": {"method": "r²SCAN", "program": "our DFT code", "energy_above_hull_meV_per_atom": 84, "magnetic_order": "antiferromagnetic"}, "notes_on_the_results": {"notes": ["Within 1.5 eV of the Fermi level the density of states, per eV and atom and averaged over about 0.1 eV, is highest (1.54) at +1.05 eV. Within 1.5 eV of the Fermi level it is lowest (0.71) at +0.30 eV.", "The remaining notes are on the crystal's structure and ground state.", "The crystal's relaxation began in space group R3m with 12 atoms in the primitive cell, and didn't keep that symmetry."]}, "run_times": {"this_property": ["Our DFT code, r²SCAN single point with density of states (24 atoms, 175 k-points, 832-point k-mesh for the density of states, spin-polarised): 19 min on 16 vCPUs (AMD EPYC)."]}}